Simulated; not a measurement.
{"formula": "Y2CoIn", "space_group": "P4/mmm", "property": "relaxed structure and formation energy", "method": {"name": "r²SCAN", "program": "dft", "known_error": "On magnetic metals in our tests, it missed measured formation enthalpies by 0.08 eV per atom and volumes by 2% on average. Its competing phases and elements may have used any of our builds. Put on one zero, their energies agreed within 0.13 meV per atom in nine of ten, but about one magnetic run in fifty ended in another state."}, "notes": ["A learned potential took the relaxation's first steps, and DFT finished it. No distortion of lower symmetry was looked for, except any that an order of spins or orbitals brings, so the crystal may be unstable against one.", "The hull is built from a list of measured and predicted phases of these elements, in the same method. Most of those were relaxed by a learned potential and then loosely by DFT, which in a few left the potential's cell as it was.", "In our tests the cohesive energies of 22 transition metals missed by 0.4 eV per atom on average, and a compound carries its elements' errors in proportion.", "The states at the Fermi level are averaged over about 0.1 eV.", "The formation energy is relative to hcp Y (ferromagnetic in r²SCAN, unlike the real metal; the moments lower that metal by about 40 meV per Y atom), ferromagnetic fcc Co (lower in r²SCAN than its usual form) and tetragonal In.", "Our list of phases has no other structure of this formula, so none was compared.", "r²SCAN puts the magnetic metals Cr, Fe and Co too low in energy beside many of their compounds, so one that has been made can seem unstable, most of all where that element is among its competing phases. In our tests, the formation energies of CoSb, Co₂P, Zr₂Co, HfCo₂, FeGe, FeSi and Cr₃Si lay about 0.1 to 0.2 eV per atom above measured ones, but those of Pt's alloys with Cr or Fe (CrPt₃, FePt, FePt₃ and Fe₃Pt) lay about as far below.", "r²SCAN can give a metal moments that are too large, or that the real one lacks, and can choose the wrong order."], "values": {"formation_energy_eV_per_atom": -0.398, "energy_above_hull_meV_per_atom": 25, "cohesive_energy_eV_per_atom": 4.24, "band_gap_eV": 0.0, "states_at_fermi_level_per_eV_per_atom": 0.45, "unenhanced_sommerfeld_coefficient_mJ_per_K2_per_mol_of_atoms": 1.06, "density_g_per_cm3": 6.29, "volume_Å3_per_atom": 23.22, "magnetic_order": "ferromagnetic", "kind_of_order_is_decided_in_this_method": true, "net_moment_μB_per_formula_unit": 1.01, "dimensions_of_bonding": 3, "is_polar": false, "nearest_neighbours_Å": {"Y–Co": 2.98, "Y–In": 3.26}, "neighbours": {"Y": "4 Co at 2.98 Å, 4 In at 3.26 Å and 5 Y (1 at 3.27 and 4 at 3.52 Å)", "Co": "8 Y at 2.98 Å [cube]", "In": "8 Y at 3.26 Å and 4 In at 3.52 Å"}, "shortest_distances_of_other_pairs_Å": {"Co–Co": 3.52, "Co–In": 3.75}, "lowest_mixture_of_other_formulas": [{"formula": "Y3In2", "space_group": "I4/mcm", "share_of_atoms": 0.55, "formation_energy_eV_per_atom": -0.592, "structure_is_by_analogy": true}, {"formula": "Y3Co8", "space_group": "Im-3m", "share_of_atoms": 0.33, "formation_energy_eV_per_atom": -0.14, "structure_is_by_analogy": true}, {"formula": "Y8CoIn3", "space_group": "P6_3mc", "share_of_atoms": 0.12, "formation_energy_eV_per_atom": -0.428, "structure_is_from": "the Materials Project"}], "energy_above_that_mixture_meV_per_atom": 25}, "structure": {"cell": {"a": 3.518, "c": 7.503}, "sites": [["Y", "2g", 0, 0, 0.2182], ["Co", "1c", 0.5, 0.5, 0], ["In", "1d", 0.5, 0.5, 0.5]], "relaxed_in": "r²SCAN", "before_relaxation": {"source": "a calculated one from the Alexandria database", "space_group": "P4/mmm", "cell": {"a": 3.452, "c": 7.71}, "sites": [["Y", "2g", 0, 0, 0.2123], ["Co", "1c", 0.5, 0.5, 0], ["In", "1d", 0.5, 0.5, 0.5]]}}, "run_times": {"relaxation_and_ground_state": ["The learned potential PET-OMat, first guess at the structure, which DFT may not use (4 atoms): 12 s on 4 vCPUs (AMD EPYC).", "r²SCAN single point, 13 runs: from 7 s (4 atoms, 100 k-points, spin-polarised) to 19 s (8 atoms, 192 k-points, spin-polarised, light settings) on 4 vCPUs (AMD EPYC), summing to 2.3 min.", "r²SCAN single point, 3 runs (spin-polarised): from 8 s (16 atoms, 108 k-points, light settings) to 13 s (8 atoms, 1,176 k-points) on 16 vCPUs (AMD EPYC), summing to 32 s.", "r²SCAN relaxation (4 atoms, 432 k-points, spin-polarised, 5 steps): 13 s on 4 vCPUs (AMD EPYC).", "r²SCAN relaxation, 2 runs (spin-polarised, 5 steps): 12 s (8 atoms, 256 k-points) and 22 s (4 atoms, 2,352 k-points) on 16 vCPUs (AMD EPYC).", "r²SCAN single point with band energies (4 atoms, 2,352 k-points, bands at 214 k-points, spin-polarised): 13 s on 16 vCPUs (AMD EPYC).", "Together these used 32 vCPU-minutes."]}}